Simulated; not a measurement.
{"formula": "Nb2AuSn", "space_group": "P4/mmm", "property": "relaxed structure and formation energy", "method": {"name": "r²SCAN", "program": "our DFT code", "known_error": "On alloys and other crystals with few anions or none in our tests, it missed measured formation enthalpies by 0.05 eV per atom and volumes by 1.5% on average. Its competing phases and elements may have used any of our builds. Put on one zero, their energies agreed within 0.13 meV per atom in nine of ten, but about one magnetic run in fifty ended in another state."}, "notes": ["A learned potential took the relaxation's first steps, and DFT finished it. No distortion of lower symmetry was looked for, except any that an order of spins or orbitals brings, so the crystal may be unstable against one.", "The values with spin–orbit coupling rest on a further run, with no atom moved. All the others leave it out. In our tests on six compounds, our DFT code and VASP differed by 0.01 eV per atom on average in the coupling's effect on the formation energy.", "The hull is built from a list of measured and predicted phases of these elements, in the same method. Most of those were relaxed by a learned potential and then loosely by DFT, which in a few left the potential's cell as it was.", "In our tests the cohesive energies of 22 transition metals missed by 0.4 eV per atom on average, and a compound carries its elements' errors in proportion.", "The states at the Fermi level are averaged over about 0.1 eV.", "The formation energy is relative to bcc Nb, fcc Au and grey Sn.", "r²SCAN puts grey tin, the reference for Sn, about 0.1 eV per atom too far below white tin, the metal (against the real difference in Mehl et al., arXiv:2010.07168). So a metal's formation energy can be about 0.1 eV too high for each Sn atom, as our fit to measured intermetallics also finds, with a wide scatter. That changes its energy above the hull only where elemental Sn is a competing phase."], "structure": {"cell": {"a": 4.06, "c": 4.459}, "sites": [["Nb", "2e", 0, 0.5, 0.5], ["Au", "1a", 0, 0, 0], ["Sn", "1c", 0.5, 0.5, 0]], "relaxed_in": "r²SCAN", "before_relaxation": {"source": "a calculated one from the Alexandria database", "space_group": "P4/mmm", "cell": {"a": 4.088, "c": 4.474}, "sites": [["Nb", "2e", 0, 0.5, 0.5], ["Au", "1a", 0, 0, 0], ["Sn", "1c", 0.5, 0.5, 0]]}}, "values": {"formation_energy_eV_per_atom": -0.177, "energy_above_hull_meV_per_atom": 33, "cohesive_energy_eV_per_atom": 5.06, "band_gap_eV": 0.0, "states_at_fermi_level_per_eV_per_atom": 0.43, "unenhanced_sommerfeld_coefficient_mJ_per_K2_per_mol_of_atoms": 1.01, "density_g_per_cm3": 11.33, "volume_Å3_per_atom": 18.37, "magnetic_order": "none", "formation_energy_with_spin_orbit_eV_per_atom": -0.196, "band_gap_with_spin_orbit_eV": 0.0, "states_at_fermi_level_with_spin_orbit_per_eV_per_atom": 0.43, "dimensions_of_bonding": 3, "is_polar": false, "nearest_neighbours_Å": {"Au–Sn": 2.87, "Nb–Nb": 2.87}, "neighbours": {"Nb": "4 Nb at 2.87 Å, 4 Au at 3.02 Å and 4 Sn at 3.02 Å [cuboctahedron]", "Au": "4 Sn at 2.87 Å and 8 Nb at 3.02 Å [cuboctahedron]", "Sn": "4 Au at 2.87 Å and 8 Nb at 3.02 Å [cuboctahedron]"}, "lowest_mixture_of_other_formulas": [{"formula": "Nb3Sn", "space_group": "Pm-3n", "share_of_atoms": 0.571, "formation_energy_eV_per_atom": -0.226, "structure_is_from": "the Materials Project"}, {"formula": "NbAu2", "space_group": "P6/mmm", "share_of_atoms": 0.214, "formation_energy_eV_per_atom": -0.168, "structure_is_from": "the Materials Project"}, {"formula": "AuSn", "space_group": "P6_3/mmc", "share_of_atoms": 0.214, "formation_energy_eV_per_atom": -0.13, "structure_is_from": "the Materials Project"}], "energy_above_that_mixture_meV_per_atom": 16}, "notes_on_the_results": {"notes": ["The crystal lies 33 meV per atom above another structure of this formula, one from Alexandria in space group I4/mmm. That structure has a formation energy of −0.210 eV per atom and 18.3 Å³ per atom, and is listed with 4 atoms in its primitive cell. On its own mesh of k-points, that structure's gap is zero in r²SCAN.", "No lower state came from starting with parallel spins."]}, "run_times": {"relaxation_and_ground_state": ["The learned potential PET-MAD, first guess at the structure, which DFT may not use (4 atoms): 13 s on 4 vCPUs (AMD EPYC).", "Our DFT code, r²SCAN single point, 4 runs (4 atoms): from 3 s (432 k-points, light settings) to 8 s (432 k-points, spin-polarised, light settings) on 4 vCPUs, summing to 22 s.", "Our DFT code, r²SCAN relaxation (4 atoms, 490 k-points, 5 steps): 4 s on 4 vCPUs (AMD EPYC).", "Our DFT code, r²SCAN relaxation (4 atoms, 2,816 k-points, 5 steps): 16 s on 16 vCPUs (Intel Xeon).", "Our DFT code, r²SCAN single point with band energies (4 atoms, 588 k-points, bands at 250 k-points): 10 s on 4 vCPUs (Intel Xeon).", "Our DFT code, r²SCAN single point with density of states (4 atoms, 2,000 k-points): 8 s on 4 vCPUs (AMD EPYC).", "Our DFT code, r²SCAN+SOC single point with density of states (4 atoms, 2,000 k-points): 17 s on 16 vCPUs (Intel Xeon).", "Together these used 13 vCPU-minutes."]}}